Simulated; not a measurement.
{"series": "Selective deposition: a layer of CF₃C₂H₄SH [3,3,3-trifluoropropanethiol] on each surface", "what_changes": "the surface", "about": "These values are gathered from the members' own records, and the series may have further members that aren't given here. A pair of members is compared in the methods that have both. The methods disagree on it if two put it in opposite orders, each by more than any stated margin, and it's otherwise too close to tell if one is within that margin. Signs are counted likewise. A percentage is null where the mean size is within the margin. Agreement between methods doesn't show that they're right.", "quantities": [{"quantity": "the energy of adding the first molecule, in eV", "methods_and_checks": [{"for": ["amorphous Al₂O₃ with 7.2 OH per nm²", "amorphous HfO₂ with 6.7 OH per nm²", "amorphous SiO₂ with 4.1 OH per nm²", "amorphous Si₃N₄ with 4.3 NH₂ and 4.3 NH per nm²"], "about": "Plane-wave PAW DFT on slabs in the DFT code, with no zero-point terms. Learned potentials proposed the packings, r²SCAN+rVV10 relaxed them, and any other method is a single point on those. Each energy is that of its own equation, and the full layer is by our own criterion. A lower packing may exist. This method's transition states missed our check against measurements: r²SCAN+rVV10 put 18 of 19, mostly of small molecules on silicon and metals, lower against the gas than experiments do, and was off by 0.38 eV on average (76% of their mean size, or 3.7 decades in a rate at 250 °C), and rev-vdW-DF2 by 0.30 eV (59%). A second check judged r²SCAN+rVV10's mean errors by pass marks that we fixed beforehand. Its measurements are mostly of small molecules, and its desorptions mostly of weakly bound ones, near 200 K. The 55 free-energy barriers to desorption from metals were 22% off, mostly too high, which passes, but is no better than guessing one value for all (rev-vdW-DF2 was 30% off, mostly too low, and misses). Without Au and Ag r²SCAN+rVV10's error is 32%, which would miss. The 31 on bare oxides and graphite were 18% off, which passes (rev-vdW-DF2 was 29% off, and misses). The 20 prefactors of desorption were 1.5 decades off, mostly too high, which only just passes, but is no better than guessing one value for all. The 16 free-energy barriers to a first reaction on metals were 26% off, mostly too low, which misses (rev-vdW-DF2 was 26% off, mostly too low, and misses). The 14 free-energy barriers to a layer's decomposition on metals were 51% off, mostly too high, which misses, and is no better than guessing one value for all (rev-vdW-DF2 was 50% off, and misses). The worst was four times too high, in a perfect layer that left its fragments no free site, and 3 more layers gave no value. The 10 chances that a precursor reacts at a collision were 4.2 decades off, too high in 8, which misses, and is no better than guessing one value for all (rev-vdW-DF2 was 4.0 decades off, too high in 8, and misses). About half of those references are our estimates from the dose that saturates a face, whereas the calculation is for its best site. The 12 chances that H₂ or CH₄ reacts at a collision with a metal were 1.6 decades off, too high in 12, which passes (rev-vdW-DF2 was 1.0 decades off, too high in 10, and passes). The 43 full layers' densities were 27% off, which misses. On metals the outcome was right for 42 of 43 molecules that react on heating, and 18 of 27 that leave whole, which misses. Another 5 of its slowest cases hadn't ended. No rate was checked for a precursor of Mo, Ru or Hf, on a native oxide, or for any precursor on a layer. These are calculated steps on ideal slabs, and no forecast of whether or where a film grows, even where the methods agree. A rule that we built on such steps called 22 of 50 published cases of selective deposition rightly (44%), where always saying “no selectivity” gets 25."}, {"for": ["bare Cu(111)", "bare Mo(110)", "bare Ru(0001)", "bare TiN(100)", "bare W(110)"], "about": "Plane-wave PAW DFT on slabs in the DFT code, with no zero-point terms. Learned potentials proposed the packings, r²SCAN+rVV10 relaxed them, and any other method is a single point on those. Each energy is that of its own equation, and the full layer is by our own criterion. A lower packing may exist. This method's transition states missed our check against measurements: r²SCAN+rVV10 put 18 of 19, mostly of small molecules on silicon and metals, lower against the gas than experiments do, and was off by 0.38 eV on average (76% of their mean size, or 3.7 decades in a rate at 250 °C), and rev-vdW-DF2 by 0.30 eV (59%). A second check judged r²SCAN+rVV10's mean errors by pass marks that we fixed beforehand. Its measurements are mostly of small molecules, and its desorptions mostly of weakly bound ones, near 200 K. The 55 free-energy barriers to desorption from metals were 22% off, mostly too high, which passes, but is no better than guessing one value for all (rev-vdW-DF2 was 30% off, mostly too low, and misses). Without Au and Ag r²SCAN+rVV10's error is 32%, which would miss. The 31 on bare oxides and graphite were 18% off, which passes (rev-vdW-DF2 was 29% off, and misses). The 20 prefactors of desorption were 1.5 decades off, mostly too high, which only just passes, but is no better than guessing one value for all. The 16 free-energy barriers to a first reaction on metals were 26% off, mostly too low, which misses (rev-vdW-DF2 was 26% off, mostly too low, and misses). The 14 free-energy barriers to a layer's decomposition on metals were 51% off, mostly too high, which misses, and is no better than guessing one value for all (rev-vdW-DF2 was 50% off, and misses). The worst was four times too high, in a perfect layer that left its fragments no free site, and 3 more layers gave no value. The 10 chances that a precursor reacts at a collision were 4.2 decades off, too high in 8, which misses, and is no better than guessing one value for all (rev-vdW-DF2 was 4.0 decades off, too high in 8, and misses). About half of those references are our estimates from the dose that saturates a face, whereas the calculation is for its best site. The 12 chances that H₂ or CH₄ reacts at a collision with a metal were 1.6 decades off, too high in 12, which passes (rev-vdW-DF2 was 1.0 decades off, too high in 10, and passes). The 43 full layers' densities were 27% off, which misses. On metals the outcome was right for 42 of 43 molecules that react on heating, and 18 of 27 that leave whole, which misses. Another 5 of its slowest cases hadn't ended. No rate was checked for a precursor of Mo, Ru or Hf, on a native oxide, or for any precursor on a layer. The agreement is also counted without RPBE, for lack of a dispersion term. These are calculated steps on ideal slabs, and no forecast of whether or where a film grows, even where the methods agree. A rule that we built on such steps called 22 of 50 published cases of selective deposition rightly (44%), where always saying “no selectivity” gets 25."}], "members": [{"member": "amorphous Al₂O₃ with 7.2 OH per nm²", "note": "CF₃C₂H₄SH + OH* → C₃H₄SF₃* + H₂O, up to 2.7 per nm². Its own record lists a doubt.", "r²SCAN+rVV10": -0.09, "rev-vdW-DF2": -0.05, "optB88-vdW": -0.17, "HSE06-D3(BJ)": -0.19, "ωB97M-V": -0.12}, {"member": "amorphous HfO₂ with 6.7 OH per nm²", "note": "CF₃C₂H₄SH + OH* → C₃H₄SF₃* + H₂O, up to 3.3 per nm².", "r²SCAN+rVV10": -0.22, "rev-vdW-DF2": -0.1, "optB88-vdW": -0.23, "HSE06-D3(BJ)": -0.44, "ωB97M-V": -0.25}, {"member": "amorphous SiO₂ with 4.1 OH per nm²", "note": "CF₃C₂H₄SH + OH* → C₃H₄SF₃* + H₂O, up to 3.4 per nm². Its own record lists a doubt.", "r²SCAN+rVV10": 0.26, "rev-vdW-DF2": 0.23, "optB88-vdW": 0.1, "HSE06-D3(BJ)": 0.14, "ωB97M-V": 0.24}, {"member": "amorphous Si₃N₄ with 4.3 NH₂ and 4.3 NH per nm²", "note": "CF₃C₂H₄SH + NH₂* → C₃H₄SF₃* + NH₃, up to 3.4 per nm². Its own record lists a doubt.", "r²SCAN+rVV10": -0.42, "rev-vdW-DF2": -0.42, "optB88-vdW": -0.51, "HSE06-D3(BJ)": -0.56, "ωB97M-V": -0.43}, {"member": "bare Cu(111)", "note": "CF₃C₂H₄SH → C₃H₄SF₃* + ½ H₂ (scission of its S–H bond), up to 6.1 per nm².", "r²SCAN+rVV10": -1.41, "rev-vdW-DF2": -1.07, "optB88-vdW": -1.13, "RPBE": -0.1}, {"member": "bare Mo(110)", "note": "CF₃C₂H₄SH → C₃H₄SF₃* + ½ H₂ (scission of its S–H bond), up to 5.9 per nm². Its own record lists a doubt.", "r²SCAN+rVV10": -2.84, "rev-vdW-DF2": -2.61, "optB88-vdW": -2.61, "RPBE": -1.62}, {"member": "bare Ru(0001)", "note": "CF₃C₂H₄SH → C₃H₄SF₃* + ½ H₂ (scission of its S–H bond), up to 5.7 per nm².", "r²SCAN+rVV10": -2.68, "rev-vdW-DF2": -2.43, "optB88-vdW": -2.36, "RPBE": -1.55}, {"member": "bare TiN(100)", "note": "CF₃C₂H₄SH → C₃H₄SF₃* + ½ H₂ (scission of its S–H bond on the face's metal atoms), up to 5.6 per nm². Its own record lists a doubt.", "r²SCAN+rVV10": -1.69, "rev-vdW-DF2": -1.35, "optB88-vdW": -1.58, "RPBE": -0.34}, {"member": "bare W(110)", "note": "CF₃C₂H₄SH → C₃H₄SF₃* + ½ H₂ (scission of its S–H bond), up to 6.1 per nm². Its own record lists a doubt.", "r²SCAN+rVV10": -2.66, "rev-vdW-DF2": -2.43, "optB88-vdW": -2.4, "RPBE": -1.63}], "agreement": {"margin": 0.03, "all methods but RPBE": {"on_each_member's_sign": {"agree": 9, "disagree": 0}, "on_each_pair's_order": {"agree": 35, "disagree": 0, "too_close_to_tell": 1}}, "all methods": {"on_each_member's_sign": {"agree": 9, "disagree": 0}, "on_each_pair's_order": {"agree": 34, "disagree": 0, "too_close_to_tell": 2}}, "rev-vdW-DF2 against r²SCAN+rVV10": {"on_each_member's_sign": {"agree": 9, "disagree": 0}, "on_each_pair's_order": {"agree": 35, "disagree": 0, "too_close_to_tell": 1}, "mean_difference": 0.169, "mean_absolute_difference_as_percent_of_the_mean_size": 12.9, "mean_absolute_difference_in_changes_between_members_as_percent_of_their_mean_size": 11.5}, "optB88-vdW against r²SCAN+rVV10": {"on_each_member's_sign": {"agree": 9, "disagree": 0}, "on_each_pair's_order": {"agree": 35, "disagree": 0, "too_close_to_tell": 1}, "mean_difference": 0.0956, "mean_absolute_difference_as_percent_of_the_mean_size": 12.6, "mean_absolute_difference_in_changes_between_members_as_percent_of_their_mean_size": 15.0}, "HSE06-D3(BJ) against r²SCAN+rVV10": {"on_each_member's_sign": {"agree": 4, "disagree": 0}, "on_each_pair's_order": {"agree": 6, "disagree": 0}, "mean_difference": -0.145, "mean_absolute_difference_as_percent_of_the_mean_size": 58.6, "mean_absolute_difference_in_changes_between_members_as_percent_of_their_mean_size": 17.5}, "ωB97M-V against r²SCAN+rVV10": {"on_each_member's_sign": {"agree": 4, "disagree": 0}, "on_each_pair's_order": {"agree": 6, "disagree": 0}, "mean_difference": -0.0225, "mean_absolute_difference_as_percent_of_the_mean_size": 9.1, "mean_absolute_difference_in_changes_between_members_as_percent_of_their_mean_size": 3.2}, "RPBE against r²SCAN+rVV10": {"on_each_member's_sign": {"agree": 5, "disagree": 0}, "on_each_pair's_order": {"agree": 8, "disagree": 0, "too_close_to_tell": 2}, "mean_difference": 1.21, "mean_absolute_difference_as_percent_of_the_mean_size": 53.5, "mean_absolute_difference_in_changes_between_members_as_percent_of_their_mean_size": 21.3}}}, {"quantity": "the mean energy of adding a molecule, up to the full layer, in eV", "methods_and_checks": [{"for": ["amorphous Al₂O₃ with 7.2 OH per nm²", "amorphous HfO₂ with 6.7 OH per nm²", "amorphous SiO₂ with 4.1 OH per nm²", "amorphous Si₃N₄ with 4.3 NH₂ and 4.3 NH per nm²"], "about": "Plane-wave PAW DFT on slabs in the DFT code, with no zero-point terms. Learned potentials proposed the packings, r²SCAN+rVV10 relaxed them, and any other method is a single point on those. Each energy is that of its own equation, and the full layer is by our own criterion. A lower packing may exist. This method's transition states missed our check against measurements: r²SCAN+rVV10 put 18 of 19, mostly of small molecules on silicon and metals, lower against the gas than experiments do, and was off by 0.38 eV on average (76% of their mean size, or 3.7 decades in a rate at 250 °C), and rev-vdW-DF2 by 0.30 eV (59%). A second check judged r²SCAN+rVV10's mean errors by pass marks that we fixed beforehand. Its measurements are mostly of small molecules, and its desorptions mostly of weakly bound ones, near 200 K. The 55 free-energy barriers to desorption from metals were 22% off, mostly too high, which passes, but is no better than guessing one value for all (rev-vdW-DF2 was 30% off, mostly too low, and misses). Without Au and Ag r²SCAN+rVV10's error is 32%, which would miss. The 31 on bare oxides and graphite were 18% off, which passes (rev-vdW-DF2 was 29% off, and misses). The 20 prefactors of desorption were 1.5 decades off, mostly too high, which only just passes, but is no better than guessing one value for all. The 16 free-energy barriers to a first reaction on metals were 26% off, mostly too low, which misses (rev-vdW-DF2 was 26% off, mostly too low, and misses). The 14 free-energy barriers to a layer's decomposition on metals were 51% off, mostly too high, which misses, and is no better than guessing one value for all (rev-vdW-DF2 was 50% off, and misses). The worst was four times too high, in a perfect layer that left its fragments no free site, and 3 more layers gave no value. The 10 chances that a precursor reacts at a collision were 4.2 decades off, too high in 8, which misses, and is no better than guessing one value for all (rev-vdW-DF2 was 4.0 decades off, too high in 8, and misses). About half of those references are our estimates from the dose that saturates a face, whereas the calculation is for its best site. The 12 chances that H₂ or CH₄ reacts at a collision with a metal were 1.6 decades off, too high in 12, which passes (rev-vdW-DF2 was 1.0 decades off, too high in 10, and passes). The 43 full layers' densities were 27% off, which misses. On metals the outcome was right for 42 of 43 molecules that react on heating, and 18 of 27 that leave whole, which misses. Another 5 of its slowest cases hadn't ended. No rate was checked for a precursor of Mo, Ru or Hf, on a native oxide, or for any precursor on a layer. These are calculated steps on ideal slabs, and no forecast of whether or where a film grows, even where the methods agree. A rule that we built on such steps called 22 of 50 published cases of selective deposition rightly (44%), where always saying “no selectivity” gets 25."}, {"for": ["bare Cu(111)", "bare Mo(110)", "bare Ru(0001)", "bare TiN(100)", "bare W(110)"], "about": "Plane-wave PAW DFT on slabs in the DFT code, with no zero-point terms. Learned potentials proposed the packings, r²SCAN+rVV10 relaxed them, and any other method is a single point on those. Each energy is that of its own equation, and the full layer is by our own criterion. A lower packing may exist. This method's transition states missed our check against measurements: r²SCAN+rVV10 put 18 of 19, mostly of small molecules on silicon and metals, lower against the gas than experiments do, and was off by 0.38 eV on average (76% of their mean size, or 3.7 decades in a rate at 250 °C), and rev-vdW-DF2 by 0.30 eV (59%). A second check judged r²SCAN+rVV10's mean errors by pass marks that we fixed beforehand. Its measurements are mostly of small molecules, and its desorptions mostly of weakly bound ones, near 200 K. The 55 free-energy barriers to desorption from metals were 22% off, mostly too high, which passes, but is no better than guessing one value for all (rev-vdW-DF2 was 30% off, mostly too low, and misses). Without Au and Ag r²SCAN+rVV10's error is 32%, which would miss. The 31 on bare oxides and graphite were 18% off, which passes (rev-vdW-DF2 was 29% off, and misses). The 20 prefactors of desorption were 1.5 decades off, mostly too high, which only just passes, but is no better than guessing one value for all. The 16 free-energy barriers to a first reaction on metals were 26% off, mostly too low, which misses (rev-vdW-DF2 was 26% off, mostly too low, and misses). The 14 free-energy barriers to a layer's decomposition on metals were 51% off, mostly too high, which misses, and is no better than guessing one value for all (rev-vdW-DF2 was 50% off, and misses). The worst was four times too high, in a perfect layer that left its fragments no free site, and 3 more layers gave no value. The 10 chances that a precursor reacts at a collision were 4.2 decades off, too high in 8, which misses, and is no better than guessing one value for all (rev-vdW-DF2 was 4.0 decades off, too high in 8, and misses). About half of those references are our estimates from the dose that saturates a face, whereas the calculation is for its best site. The 12 chances that H₂ or CH₄ reacts at a collision with a metal were 1.6 decades off, too high in 12, which passes (rev-vdW-DF2 was 1.0 decades off, too high in 10, and passes). The 43 full layers' densities were 27% off, which misses. On metals the outcome was right for 42 of 43 molecules that react on heating, and 18 of 27 that leave whole, which misses. Another 5 of its slowest cases hadn't ended. No rate was checked for a precursor of Mo, Ru or Hf, on a native oxide, or for any precursor on a layer. The agreement is also counted without RPBE, for lack of a dispersion term. These are calculated steps on ideal slabs, and no forecast of whether or where a film grows, even where the methods agree. A rule that we built on such steps called 22 of 50 published cases of selective deposition rightly (44%), where always saying “no selectivity” gets 25."}], "members": [{"member": "amorphous Al₂O₃ with 7.2 OH per nm²", "note": "CF₃C₂H₄SH + OH* → C₃H₄SF₃* + H₂O, up to 2.7 per nm². Its own record lists a doubt.", "r²SCAN+rVV10": 0.0, "rev-vdW-DF2": 0.03, "optB88-vdW": -0.08, "HSE06-D3(BJ)": -0.14, "ωB97M-V": -0.04}, {"member": "amorphous HfO₂ with 6.7 OH per nm²", "note": "CF₃C₂H₄SH + OH* → C₃H₄SF₃* + H₂O, up to 3.3 per nm².", "r²SCAN+rVV10": -0.15, "rev-vdW-DF2": -0.09, "optB88-vdW": -0.23, "HSE06-D3(BJ)": -0.33, "ωB97M-V": -0.18}, {"member": "amorphous SiO₂ with 4.1 OH per nm²", "note": "CF₃C₂H₄SH + OH* → C₃H₄SF₃* + H₂O, up to 3.4 per nm². Its own record lists a doubt.", "r²SCAN+rVV10": 0.42, "rev-vdW-DF2": 0.39, "optB88-vdW": 0.26, "HSE06-D3(BJ)": 0.31, "ωB97M-V": 0.38}, {"member": "amorphous Si₃N₄ with 4.3 NH₂ and 4.3 NH per nm²", "note": "CF₃C₂H₄SH + NH₂* → C₃H₄SF₃* + NH₃, up to 3.4 per nm². Its own record lists a doubt.", "r²SCAN+rVV10": -0.28, "rev-vdW-DF2": -0.28, "optB88-vdW": -0.4, "HSE06-D3(BJ)": -0.38, "ωB97M-V": -0.31}, {"member": "bare Cu(111)", "note": "CF₃C₂H₄SH → C₃H₄SF₃* + ½ H₂ (scission of its S–H bond), up to 6.1 per nm².", "r²SCAN+rVV10": -1.46, "rev-vdW-DF2": -1.08, "optB88-vdW": -1.21, "RPBE": 0.31}, {"member": "bare Mo(110)", "note": "CF₃C₂H₄SH → C₃H₄SF₃* + ½ H₂ (scission of its S–H bond), up to 5.9 per nm². Its own record lists a doubt.", "r²SCAN+rVV10": -2.59, "rev-vdW-DF2": -2.33, "optB88-vdW": -2.43, "RPBE": -0.99}, {"member": "bare Ru(0001)", "note": "CF₃C₂H₄SH → C₃H₄SF₃* + ½ H₂ (scission of its S–H bond), up to 5.7 per nm².", "r²SCAN+rVV10": -2.37, "rev-vdW-DF2": -2.09, "optB88-vdW": -2.15, "RPBE": -0.73}, {"member": "bare TiN(100)", "note": "CF₃C₂H₄SH → C₃H₄SF₃* + ½ H₂ (scission of its S–H bond on the face's metal atoms), up to 5.6 per nm². Its own record lists a doubt.", "r²SCAN+rVV10": -1.41, "rev-vdW-DF2": -1.18, "optB88-vdW": -1.42, "RPBE": 0.21}, {"member": "bare W(110)", "note": "CF₃C₂H₄SH → C₃H₄SF₃* + ½ H₂ (scission of its S–H bond), up to 6.1 per nm². Its own record lists a doubt.", "r²SCAN+rVV10": -2.48, "rev-vdW-DF2": -2.21, "optB88-vdW": -2.31, "RPBE": -0.81}], "agreement": {"margin": 0.03, "all methods but RPBE": {"on_each_member's_sign": {"agree": 8, "disagree": 0, "too_close_to_tell": 1}, "on_each_pair's_order": {"agree": 35, "disagree": 1}}, "all methods": {"on_each_member's_sign": {"agree": 6, "disagree": 2, "too_close_to_tell": 1}, "on_each_pair's_order": {"agree": 35, "disagree": 1}}, "rev-vdW-DF2 against r²SCAN+rVV10": {"on_each_member's_sign": {"agree": 8, "disagree": 0, "too_close_to_tell": 1}, "on_each_pair's_order": {"agree": 35, "disagree": 1}, "mean_difference": 0.164, "mean_absolute_difference_as_percent_of_the_mean_size": 13.8, "mean_absolute_difference_in_changes_between_members_as_percent_of_their_mean_size": 12.6}, "optB88-vdW against r²SCAN+rVV10": {"on_each_member's_sign": {"agree": 8, "disagree": 0, "too_close_to_tell": 1}, "on_each_pair's_order": {"agree": 35, "disagree": 1}, "mean_difference": 0.0389, "mean_absolute_difference_as_percent_of_the_mean_size": 11.2, "mean_absolute_difference_in_changes_between_members_as_percent_of_their_mean_size": 13.5}, "HSE06-D3(BJ) against r²SCAN+rVV10": {"on_each_member's_sign": {"agree": 3, "disagree": 0, "too_close_to_tell": 1}, "on_each_pair's_order": {"agree": 6, "disagree": 0}, "mean_difference": -0.133, "mean_absolute_difference_as_percent_of_the_mean_size": 62.4, "mean_absolute_difference_in_changes_between_members_as_percent_of_their_mean_size": 12.0}, "ωB97M-V against r²SCAN+rVV10": {"on_each_member's_sign": {"agree": 3, "disagree": 0, "too_close_to_tell": 1}, "on_each_pair's_order": {"agree": 6, "disagree": 0}, "mean_difference": -0.035, "mean_absolute_difference_as_percent_of_the_mean_size": 16.5, "mean_absolute_difference_in_changes_between_members_as_percent_of_their_mean_size": 1.8}, "RPBE against r²SCAN+rVV10": {"on_each_member's_sign": {"agree": 3, "disagree": 2}, "on_each_pair's_order": {"agree": 9, "disagree": 1}, "mean_difference": 1.66, "mean_absolute_difference_as_percent_of_the_mean_size": 80.5, "mean_absolute_difference_in_changes_between_members_as_percent_of_their_mean_size": 11.5}}}]}